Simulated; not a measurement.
{"formula": "Sc5Ga3", "space_group": "P6_3/mcm", "property": "surface energy and work function", "of": {"face": "(0 0 0 1)", "terminations": ["Sc3Ga3, with 2 Sc at 1.49 Å beneath it as cut", "2 Sc, with Sc3Ga3 at 1.49 Å beneath it as cut"]}, "method": {"name": "r²SCAN on a slab", "program": "dft", "known_error": "In our r²SCAN tests, work functions were 0.2 eV too low on average and up to 0.7 (37 faces of 16 crystals), and five elements' mean surface energies within 21% of measurement; compounds' are untested."}, "notes": ["The surface stress is rough: in our test on one face of a metal, it went from 0.8 to 1.9 N/m with the mesh and the thickness.", "The cut breaks 24.8 Sc–Sc (2.97 to 3.57 Å) and 21.2 Sc–Ga (2.89 to 3.22 Å) bonds per nm², for the two new faces together.", "The slab's two sides differ, so its energy and stress are their means, and any pair of numbers is in the order of the terminations.", "The slab is bare and stoichiometric. A learned potential (PET-OMat) chose its cut and starting positions, from which r²SCAN relaxed it, with its middle held. A reconstruction may have been missed, and no other thickness was tried.", "The remaining notes are on the crystal's structure and ground state.", "A real form can lie above another if it is made at high pressure or temperature. DFT can also misrank two forms, as r²SCAN puts rutile above anatase, and hcp Co above bcc."], "caution": "The crystal's structure or ground state is in some doubt; see the notes after the results.", "structure": {"cell": {"a": 8.079, "c": 5.944}, "sites": [["Sc", "4d", "1/3", "2/3", 0], ["Sc", "6g", 0.2449, 0, 0.25], ["Ga", "6g", 0.6028, 0, 0.25]], "relaxed_in": "r²SCAN", "starting_structure": "a calculated one from the Materials Project", "slab": {"atoms": 32, "thickness_A": 11.9, "surface_cell": {"a": 8.08, "b": 8.08, "gamma": 120.0}}}, "values": {"mean_surface_energy_J_per_m2": 1.32, "work_function_eV": [3.76, 2.6], "mean_tensile_surface_stress_averaged_over_directions_N_per_m": -0.1, "outer_atoms_move_out_from_slab_middle_A": [{"Sc": -0.31, "Ga": -0.36}, {"Sc": -0.03}]}, "ground_state": {"method": "r²SCAN", "program": "dft", "energy_above_hull_meV_per_atom": 19, "magnetic_order": "none"}, "notes_on_the_results": {"notes": ["Another cut of this face gives 1.29 J/m².", "The remaining notes are on the crystal's structure and ground state.", "Another structure of this formula, one from the Materials Project in space group C2/m, lies 10 meV per atom below the crystal."]}, "run_times": {"this_property": ["The learned potential PET-OMat, first guess at the structure, which DFT may not use (16 atoms): 11 s on 4 vCPUs (AMD EPYC).", "The learned potential PET-OMat, screening and relaxations of candidate slabs, 3 runs (at most 112 atoms): from 63 s (1 face) to 5.2 min (12 faces) on 16 vCPUs (AMD EPYC), summing to 8.4 min.", "r²SCAN relaxation in a fixed cell, 4 runs (cell with vacuum): from 36 s (32 atoms, 25 k-points, 5 steps) to 1.9 min (80 atoms, 12 k-points, 6 steps) on 16 vCPUs (AMD EPYC), summing to 4.5 min.", "r²SCAN single point, 8 runs: from 11 s (16 atoms, 539 k-points) to 2.1 min (80 atoms, 24 k-points, cell with vacuum) on 16 vCPUs (AMD EPYC), summing to 8.1 min.", "Together these used 5.6 vCPU-hours.", "These runs were for 4 cuts of its faces together."]}}